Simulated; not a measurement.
{"property": "capture of carriers at a defect's level", "host": "Hf₀.₅Zr₀.₅O₂ in hafnia's polar orthorhombic form, with Hf and Zr in alternate (001) planes", "formula": "HfZrO4", "space_group": "Pc", "defect": "C on a site of O next to La on a site of Zr", "symbol": "C_O–La_Zr", "level": "(0/-1)", "series": ["Capture at the levels of C_O–La_Zr in Hf₀.₅Zr₀.₅O₂ in hafnia's polar orthorhombic form, with Hf and Zr in alternate (001) planes", "Capture at the (0/-1) level of C_O in Hf₀.₅Zr₀.₅O₂ in hafnia's polar orthorhombic form, with Hf and Zr in alternate (001) planes, alone and with a neighbouring defect", "Capture at the (0/-1) level of La_Zr in Hf₀.₅Zr₀.₅O₂ in hafnia's polar orthorhombic form, with Hf and Zr in alternate (001) planes, alone and with a neighbouring defect"], "method": "Every value is calculated by DFT, and not measured, in our plane-wave PAW DFT code. Each is under its method's name: the screened hybrid HSE06; DD-r²SCAN, which is r²SCAN with a share of 1/ε∞ = 0.205 of unscreened exact exchange; the middle-range hybrid HISS; or plain r²SCAN, whose gap is too narrow. The cell has 144 sites, on r²SCAN's lattice, with one mean-value k-point and smooth cutoffs centred on 510 eV (HSE06 and HISS) and 540 eV (DD-r²SCAN and r²SCAN). Each charge's start came from a search of many sites, shapes and spins in r²SCAN and HSE06, on an earlier build. HSE06 relaxed those starts. To find two states that a downhill path joins, one charge's structure is then given the other charge and relaxed. Each method relaxed both states at those spins, and followed each along the line through the minima, with closed shells kept unpolarised. Lower electronic states were searched for at both minima's structures, and not at the other points. The points take a looser SCF tolerance than the default, which moved a test's energy by under 0.2 meV. Where the carrier leaves its orbital on the defect, the difference of the two curves is extended as a straight line. Levels have Kumagai and Oba's correction (Phys. Rev. B 89, 195205), and count from that method's own band edges. The ions beyond the cell are added, as a second vibration that a point charge displaces, to the relaxation energies, Huang–Rhys factors, light, barriers and cross-sections. Cross-sections follow Alkauskas, Yan and Van de Walle (Phys. Rev. B 90, 075202), on each method's anharmonic curves. All take HSE06's electron–phonon coupling with the bands within 26 meV of the edge, uncorrected for the cell's charge, and a point charge's Sommerfeld factor at HSE06's harmonic mean mass. That analysis is by our own code. There is no spin–orbit coupling, dispersion term, vibrational entropy or narrowing of the gap by vibrations.", "lab_check": {"result": "This kind missed most of the marks that were set before it was compared with measurements. Only its levels passed. The figures are HSE06's, mostly for Si, Ge and GaN, and no gate oxide or silicon nitride was checked.", "levels": "Passed in HSE06 and DD-r²SCAN, and missed in the other two. 55 of 57 were found, and missed by 0.13 eV on average (10% of the gap), and by up to 0.67. DD-r²SCAN's missed by 0.13, HISS's by 0.18 and r²SCAN's by 0.28. Differences within a host missed by 0.14 eV, which is 90% of their mean size, though those over 0.2 eV had the right sign in 93% of pairs. The only three in oxides (Ga₂O₃ and ZnO) were all about 0.4 eV too shallow (34 to 71% of their depth). HSE06's gaps of GaN and AlN are 8% too narrow, and the other hybrids' 5 to 16% too wide. Oxides' gaps may be further off.", "relaxation_energies": "Missed. 20 were too large by 0.17 eV on average (53% of the measured mean), as an offset and not a factor, and the other hybrids' were larger still. In GaN about 0.07 eV of that comes from how the measured ones are defined. Changes within a host were good to 28%, and those over 0.1 eV had the right sign in 96% of pairs. Ten phonon energies were 37% too low, largely as they leave out the ions beyond the cell.", "light": "Missed. All 16 energies were too low, by 0.45 eV on average (17%; DD-r²SCAN's missed by 12% and HISS's by 11%) and by up to 1.3 in ZnO, though changes over 0.2 eV within a host all had the right sign. Ten widths in GaN were within 11% on average, but their order was unreliable.", "cross_sections": "Missed badly. 30 of 44 got a value. The 16 that release under three times their relaxation energy were off by a median factor of 10, and by up to 10⁵. The other 14 were off by a median factor of about 6,000, and by up to 10¹⁰ or more, nearly all too low, as were all 7 at attractive centres.", "barriers": "Missed. The cross-sections' own had a value for only 11, which missed by 0.02 eV on average, or as much as their size. Of the 16 classical barriers on the curves, 8 were under 0.1 eV, and the rest were 0.12 to 2.3 eV. So a high barrier or a small cross-section here doesn't show that the real capture is slow."}, "known_error": "A random sample, of 69 levels of 25 defects, was repeated in HSE06 in a cell about twice as large, at one k-point. In gaps over 2 eV the levels moved by 0.3% of the gap on average, the relaxation energies by 1.5% of their mean and the barriers by 5% of theirs. In narrower gaps those were 1.3%, 7% and 27%, the last mostly in a few cases. Cross-sections typically moved under twofold, but at worst by over 10⁵ (in Ge). By the later, fuller set of those repeats, about one in nine distances between the minima, and one in seven Huang–Rhys factors, moved by 10% or more. Searching 26 crossings in all coordinates changed their barriers by about 20% of their mean, and lowered 5 by over 0.1 eV. In a small cell, VASP's HSE06 repeated 172 sums of the two relaxation energies to 0.3% of their mean in the wider gaps, and to 0.5% in the narrower. In one more it ended in another electronic state, and was 55% higher. A barrier that rests on an extended curve is rough. Searching 61 defects again, with three times the random moves, found a lower state at 7 of their 183 stable charges (4%).", "definitions": "Q is the mass-weighted distance along the straight line from the higher charge's minimum (x = 0) to the lower's (x = 1). A charge's relaxation energy is its energy at the other's structure above its own minimum. Its phonon energy is from the cell's curvature along Q about that minimum, and its Huang–Rhys factor counts the phonons in its relaxation. A barrier on the curves is the least classical energy at which the two states meet, with the carrier at its band's edge. Tunnelling or a crossing off the line can make a real activation energy far lower, and a repulsive centre's field adds to it. Marcus's is (released − λ)²/4λ, for the mean relaxation energy λ, where the two are within twofold. A capture is inverted if it releases more than the final charge's relaxation energy. Light's energies are vertical ones, between the level and that band's edge. They're given where they lie in the gap and both charges keep the carrier on the defect, and don't show that it glows. A width is at half height, for a Gaussian. It takes one vibration along the line for all those in the cell, and so is narrower than they would give wherever soft and stiff ones both take part. A cross-section is for direct capture by many phonons alone, into one final structure, and is the coefficient over √(3kT/m), with the density-of-states mass. It leaves out capture through excited or hydrogen-like states, other vibrations, Auger capture and light, so a real one can be far larger. The carrier is taken to be in its band, though many oxides trap holes by themselves. A host's atom between the sites, with an empty site beside it, has sometimes just swung aside by about 1 Å, with its bonds whole. A small v is a vacancy.", "notes_with_values_in_HSE06_unless_they_name_another_method": ["In this host HSE06 traps a hole with no defect, about 0.35 eV from its band's edge. So a defect binds one only by as much as its level is deeper than that.", "Some of these results are doubtful; see the notes after them."], "band_gap_eV": {"HSE06": 5.62, "DD-r²SCAN": 6.33, "HISS": 6.49, "r²SCAN": 4.47}, "level_above_valence_band_eV": {"HSE06": 3.26, "DD-r²SCAN": 3.7, "HISS": 3.93, "r²SCAN": 2.5}, "distance_between_the_minima_u½Å": {"HSE06": 2.89, "DD-r²SCAN": 2.93, "HISS": 2.99, "r²SCAN": 2.81}, "longest_move_of_an_atom_Å": {"HSE06": 0.18, "DD-r²SCAN": 0.19, "HISS": 0.2, "r²SCAN": 0.18}, "part_of_each_relaxation_energy_from_ions_beyond_the_cell_eV": 0.29, "states": [{"charge": 0, "net_spin_μB": 1, "structure_in_HSE06": "One C lies 0.90 Å from a 4-fold site of O, with 1 O at 1.40 Å, 2 Hf at 2.15 to 2.59 Å, 1 Zr at 2.17 Å and 1 La at 2.58 Å. One La lies on a 7-fold site of Zr, with 7 O at 2.29 to 2.76 Å and 1 C at 2.58 Å. Those two atoms are 2.58 Å apart. Of the host's other atoms, these have drawn together: Hf–O from 3.28 to 2.61 Å.", "relaxation_energy_eV": {"HSE06": 1.14, "DD-r²SCAN": 1.17, "HISS": 1.23, "r²SCAN": 1.06}, "phonon_energy_meV": {"HSE06": 30, "DD-r²SCAN": 30, "HISS": 30, "r²SCAN": 30}, "Huang_Rhys_factor": {"HSE06": 32.0, "DD-r²SCAN": 33.0, "HISS": 34.0, "r²SCAN": 30.0}}, {"charge": -1, "net_spin_μB": 0, "structure_in_HSE06": "One C lies 0.73 Å from a 4-fold site of O, with 1 O at 1.54 Å, 1 Zr at 2.12 Å, 2 Hf at 2.12 to 2.37 Å and 1 La at 2.47 Å. One La lies on a 7-fold site of Zr, with 7 O at 2.29 to 2.78 Å and 1 C at 2.47 Å. Those two atoms are 2.47 Å apart.", "relaxation_energy_eV": {"HSE06": 1.1, "DD-r²SCAN": 1.13, "HISS": 1.2, "r²SCAN": 1.02}, "phonon_energy_meV": {"HSE06": 29, "DD-r²SCAN": 29, "HISS": 30, "r²SCAN": 28}, "Huang_Rhys_factor": {"HSE06": 32.0, "DD-r²SCAN": 33.0, "HISS": 34.0, "r²SCAN": 29.0}}], "electron_capture": {"reaction": "C_O–La_Zr(0) + e⁻ → C_O–La_Zr(-1)", "centre": "neutral", "energy_released_eV": {"HSE06": 2.36, "DD-r²SCAN": 2.63, "HISS": 2.57, "r²SCAN": 1.97}, "Marcus's_barrier_eV": {"HSE06": 0.34, "DD-r²SCAN": 0.48, "HISS": 0.38, "r²SCAN": 0.21}, "emitted_light_eV": {"HSE06": 1.26, "DD-r²SCAN": 1.5, "HISS": 1.37, "r²SCAN": 0.94}, "its_width_at_0_K_eV": {"HSE06": 0.5, "DD-r²SCAN": 0.51, "HISS": 0.52, "r²SCAN": 0.49}, "absorbed_light_that_frees_the_carrier_eV": {"HSE06": 3.49, "DD-r²SCAN": 3.8, "HISS": 3.8, "r²SCAN": 3.02}, "direct_multiphonon_cross_section_at_300_K_cm²": {"HSE06": 5.9e-19, "DD-r²SCAN": 2e-20, "HISS": 2.5e-19, "r²SCAN": 2.1e-17}, "its_range_among_the_hybrids_in_decades": 1.5, "in_HSE06": {"coupling_eV_per_u½Å": 0.018, "coupling_taken_at": "C_O–La_Zr(-1)", "Sommerfeld_factor_at_300_K": 1.0, "coefficient_at_300_K_cm³_per_s": 5.1e-12, "cross_section_cm²": {"150 K": 1.4e-19, "450 K": 2.6e-18}, "its_activation_energy_near_300_K_eV": 0.08}}, "hole_capture": {"reaction": "C_O–La_Zr(-1) + h⁺ → C_O–La_Zr(0)", "centre": "attractive", "energy_released_eV": {"HSE06": 3.26, "DD-r²SCAN": 3.7, "HISS": 3.93, "r²SCAN": 2.5}, "Marcus's_barrier_eV": {"HSE06": 1.03, "DD-r²SCAN": 1.4, "HISS": 1.52, "r²SCAN": 0.51}, "emitted_light_eV": {"HSE06": 2.13, "DD-r²SCAN": 2.53, "HISS": 2.7, "r²SCAN": 1.44}, "its_width_at_0_K_eV": {"HSE06": 0.51, "DD-r²SCAN": 0.52, "HISS": 0.53, "r²SCAN": 0.5}, "absorbed_light_that_frees_the_carrier_eV": {"HSE06": 4.36, "DD-r²SCAN": 4.83, "HISS": 5.13, "r²SCAN": 3.52}, "doubts_on_the_cross_section": "An attractive centre often captures much faster through its hydrogen-like states.", "direct_multiphonon_cross_section_at_300_K_cm²": {"HSE06": "under 1e-24", "DD-r²SCAN": "under 1e-24", "HISS": "under 1e-24", "r²SCAN": 1.2e-20}, "in_HSE06": {"coupling_eV_per_u½Å": 0.003, "coupling_taken_at": "C_O–La_Zr(0)", "Sommerfeld_factor_at_300_K": 9.0}}, "agreement_between_methods": {"the_level_lies": {"in the gap's upper half": "HSE06, DD-r²SCAN, HISS and r²SCAN"}, "the_lower_barrier_on_the_curves_is": {"the electron's": "HSE06, DD-r²SCAN, HISS and r²SCAN"}, "the_electron's_capture_is": {"inverted": "HSE06, DD-r²SCAN, HISS and r²SCAN"}, "the_hole's_capture_is": {"inverted": "HSE06, DD-r²SCAN, HISS and r²SCAN"}, "range_of_λ_among_the_hybrids_as_percent_of_its_mean": 8}, "atoms_in_HSE06": {"orbital_that_takes_the_carrier": "By Löwdin's projections at x = 0.5 and one k-point, which can make like atoms differ, it has 46% on C1 (mostly p), 10% on O1 (mostly p), 9% on Hf2 (mostly d), 8% on Zr1 (mostly d) and 5% on La1 (mostly d), and 2% on the half of the atoms that is furthest from the defect.", "bonds_and_near_distances_that_change_most_Å_from_0_to_-1": ["Hf2–C1 2.594 → 2.366", "Hf1–O11 2.610 → 2.827", "O1–C1 1.399 → 1.542", "C1–La1 2.582 → 2.466", "Hf2–O10 2.096 → 2.185", "O1–Hf3 2.295 → 2.230"], "columns": "atom | place at x = 0, in Å from the defect's middle | move to x = 1, in Å | moments at x = 0 and 1, in μB | Bader charges likewise", "nearest_atoms": ["C1 | 0.68 0.90 0.63 | 0.05 -0.18 -0.02 | 0.46 0.00 | -0.54 -1.03", "La1 | -0.68 -0.90 -0.63 | 0.02 0.00 0.01 | 0.04 0.00 | 2.17 2.14", "O1 | 1.17 2.15 1.03 | 0.07 -0.05 0.06 | 0.15 0.00 | -1.28 -1.25", "Hf1 | -0.86 1.56 1.98 | 0.08 -0.05 -0.09 | 0.03 0.00 | 2.63 2.61", "Zr1 | 1.99 1.44 -1.01 | -0.07 -0.01 0.03 | 0.06 0.00 | 2.59 2.57", "O2 | 0.10 -2.78 -1.68 | 0.00 -0.01 0.00 | 0.00 0.00 | -1.35 -1.35", "O3 | -1.51 -1.98 1.30 | 0.01 0.00 0.01 | 0.00 0.00 | -1.36 -1.37", "O4 | -1.97 0.53 -2.13 | -0.01 0.01 -0.01 | 0.00 0.00 | -1.39 -1.39", "O5 | 0.88 0.16 -2.19 | -0.02 0.00 -0.02 | 0.01 0.00 | -1.38 -1.38", "O6 | -2.27 0.47 0.62 | 0.01 -0.01 -0.01 | 0.01 0.00 | -1.38 -1.38", "O7 | -2.65 -2.00 -1.61 | -0.01 0.00 0.00 | 0.00 0.00 | -1.35 -1.35", "O8 | 0.69 0.02 3.01 | 0.01 -0.03 0.08 | 0.04 0.00 | -1.37 -1.37", "Hf2 | 2.17 -0.91 1.74 | -0.04 0.07 -0.04 | 0.09 0.00 | 2.72 2.69", "O9 | 3.23 0.41 0.39 | 0.07 0.04 -0.01 | 0.02 0.00 | -1.39 -1.39", "Hf3 | 2.15 4.11 1.72 | -0.01 -0.06 0.00 | 0.01 0.00 | 2.78 2.78", "O10 | 2.64 -1.96 3.49 | -0.01 0.01 0.02 | 0.01 0.00 | -1.37 -1.37", "O11 | -2.54 2.99 3.38 | -0.04 0.05 0.05 | 0.00 0.00 | -1.40 -1.39"]}, "curves_in_HSE06": {"columns": "x | Q in u½Å | the cell's energy in eV above its own minimum, of C_O–La_Zr(0) | of C_O–La_Zr(-1). Brackets mark a point that the curve leaves out, as one charge's electrons are changing their state there or before it, and a dash one that wasn't obtained.", "points": ["-1.61 | -4.66 | 2.614 | (5.122)", "-1.21 | -3.49 | 1.414 | (3.807)", "-0.81 | -2.33 | 0.611 | 2.601", "-0.40 | -1.16 | 0.147 | 1.581", "0.00 | 0.00 | 0.000 | 0.813", "0.25 | 0.72 | 0.055 | 0.460", "0.50 | 1.44 | 0.217 | 0.205", "0.75 | 2.17 | 0.483 | 0.052", "1.00 | 2.89 | 0.849 | 0.000", "1.41 | 4.08 | 1.664 | 0.144", "1.84 | 5.31 | 2.776 | 0.607", "2.27 | 6.54 | 4.137 | 1.410", "2.70 | 7.80 | (5.741) | 2.614"]}, "host_crystal": {"primitive_cell_Å": ["0.0000 5.0511 0.0000", "-0.0077 0.0000 5.0781", "5.2654 0.0000 -0.0080"], "supercell_matrix": [[-2, 1, -1], [1, -2, -1], [-1, -2, 1]], "nearest_image_Å": 12.5, "means_over_directions_in_r²SCAN": {"optical_permittivity": 4.88, "static_permittivity": 23.6, "mean_longitudinal_optical_phonon_meV": 83}, "masses_of_one_band_and_valley_in_HSE06": {"electron": {"density_of_states": 1.8, "harmonic_mean": 1.8}, "hole": {"density_of_states": 2.5, "harmonic_mean": 1.7}}}, "notes_on_the_results": {"notes_with_values_in_HSE06_unless_they_name_another_method": ["When the lowest C_O–La_Zr(0) was given an electron, it relaxed to a state 0.08 eV above the lowest C_O–La_Zr(-1)."]}, "run_times": ["HSE06 relaxation and search for lower electronic states in our DFT code, 4 runs (144 atoms): 30 to 34 s each on one H100.", "HSE06 in our DFT code: both charges' relaxations, the points of both curves, and the searches for lower electronic states (144 atoms): 324 s on one H100.", "HSE06 relaxation of the perfect supercell, and band edges in the primitive cell, in our DFT code (144 atoms): 24 s on one H200.", "HSE06 electron–phonon couplings with the band edges in our DFT code (144 atoms): 167 s on one H100.", "DD-r²SCAN in our DFT code: both charges' relaxations, the points of both curves, and the searches for lower electronic states (144 atoms): 264 s on one H100.", "DD-r²SCAN relaxation of the perfect supercell, and band edges in the primitive cell, in our DFT code (144 atoms): 24 s on one H200.", "HISS in our DFT code: both charges' relaxations, the points of both curves, and the searches for lower electronic states (144 atoms): 363 s on one H100.", "HISS relaxation of the perfect supercell, and band edges in the primitive cell, in our DFT code (144 atoms): 34 s on one H200.", "r²SCAN in our DFT code: both charges' relaxations, the points of both curves, and the searches for lower electronic states (144 atoms): 871 s on 32 vCPUs (Intel Xeon 6975P-C).", "r²SCAN relaxation of the perfect supercell, and band edges in the primitive cell, in our DFT code (144 atoms): 17 s on 32 vCPUs (AMD EPYC)."]}